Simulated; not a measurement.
{"formula": "Na5Ca2Al(PO4)4", "space_group": "Cc", "property": "band gap", "method": {"name": "HSE06, without phonons or spin–orbit coupling, but for the values that name the coupling", "program": "dft"}, "notes": ["Whether the gap is direct is left open, since the calculated cell is nearly 2 copies of a smaller one, whose bands it folds together."], "structure": {"cell": {"a": 11.008, "b": 13.909, "c": 10.47, "beta": 119.09}, "sites": [["Na", "4a", 0, 0.0066, 0], ["Na", "4a", 0.0186, 0.4842, 0.512], ["Na", "4a", 0.2149, 0.1781, 0.8572], ["Na", "4a", 0.3307, 0.3694, 0.6885], ["Na", "4a", 0.3339, 0.1284, 0.6459], ["Ca", "4a", 0.3322, 0.3903, 0.1585], ["Ca", "4a", 0.3708, 0.1071, 0.2051], ["Al", "4a", 0.112, 0.2405, 0.2961], ["P", "4a", 0.0201, 0.2442, 0.5265], ["P", "4a", 0.0575, 0.2521, 0.999], ["P", "4a", 0.1799, 0.0294, 0.3479], ["P", "4a", 0.1792, 0.4557, 0.3389], ["O", "4a", 0.024, 0.0204, 0.244], ["O", "4a", 0.0234, 0.4761, 0.2424], ["O", "4a", 0.0303, 0.357, 0.9499], ["O", "4a", 0.1766, 0.2423, 0.6303], ["O", "4a", 0.2062, 0.3455, 0.3287], ["O", "4a", 0.2166, 0.236, 0.0893], ["O", "4a", 0.22, 0.1402, 0.3675], ["O", "4a", 0.2199, 0.0109, 0.9993], ["O", "4a", 0.2281, 0.4789, 0.4985], ["O", "4a", 0.2699, 0.0165, 0.7896], ["O", "4a", 0.2674, 0.4951, 0.7821], ["O", "4a", 0.4491, 0.3476, 0.0353], ["O", "4a", 0.4516, 0.166, 0.0485], ["O", "4a", 0.4935, 0.25, 0.8624], ["O", "4a", 0.4966, 0.3172, 0.3704], ["O", "4a", 0.4973, 0.2693, 0.6059]], "relaxed_in": "r²SCAN", "starting_structure": "a measured one from the Crystallography Open Database"}, "values": {"band_gap_eV": 6.62, "gap_type": null, "least_direct_gap_eV": null, "band_gap_with_spin_orbit_eV": 6.62}, "ground_state": {"method": "r²SCAN", "program": "dft", "energy_above_hull_meV_per_atom": 3, "band_gap_eV": 5.5, "magnetic_order": "none"}, "notes_on_the_results": {"notes": ["Spin–orbit coupling doesn't change the gap in r²SCAN on this structure, and so is taken not to change HSE06's."], "on_the_method": {"known_error": "In our tests on 19 crystals other than halides to which it gave over 6 eV, HSE06 missed the measured gap, mostly an edge of absorption, by 0.65 eV on average, and was usually too narrow."}}, "run_times": {"this_property": ["HSE06 single point with band energies (56 atoms, 9 k-points, bands at 5 k-points): 54 s on 16 vCPUs (AMD EPYC).", "r²SCAN+SOC single point with band energies (56 atoms, 16 k-points, with a search for the band edges over many further k-points): 6.0 min on 16 vCPUs (AMD EPYC).", "Together these used 1.8 vCPU-hours.", "Of these, the runs added for a study of the band edges with spin–orbit coupling (methods run: r²SCAN+SOC) used 96 vCPU-minutes.", "A calculation may also rest on runs that weren't added for it."]}}